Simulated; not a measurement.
{"formula": "K5AlW6O22", "space_group": "C2", "property": "orbital make-up of the electronic states", "method": {"name": "r²SCAN, with Löwdin's projections of the states", "program": "our DFT code", "known_error": "In our tests on 61 crystals, our DFT code and VASP agreed within 0.05 eV on a centre and 1 point on a share nine times in ten, but another choice of orbitals often changes a share by 10 to 60% of itself, and typically moves a centre by 0.1 eV, or by 0.3 for an early metal's d and 0.7 for a metal's p."}, "notes": ["Our DFT code projects the states on free atoms' orbitals, made orthogonal by Löwdin's method, and our own script averages over energy, so counts and shares are approximate.", "A shell's centre is the mean energy of the middle 80% of its filled states, over all its element's atoms, and its marks are the means around their 10% and 90% points. Its count includes its share of the bonds, so a formally empty shell has one too.", "What a shell has below the lowest energy that is counted, as in the 2s bands of N, O and F, is left out, so its count can be short.", "Energies are from the valence-band top, and states are counted down to −12 eV, or −17 for K 3p. A shell may have gaps between its marks, so its centre is a mean and needn't be a level. Weight in a distant band can pull a mark far out, and the centre too.", "The shares of the highest filled and the lowest empty state are means over any states that are degenerate with them. Those within 0.3 eV can differ, since a flatter band nearby can outweigh that state.", "The rest of the states lies in shells that aren't named, such as most elements' outer s, or in no orbital, as between the atoms. Most metals' empty p shells aren't projected on, so their neighbours' counts and shares take in part of that weight.", "These states are calculated without spin–orbit coupling, which would split W 5d.", "The remaining notes are on the crystal's structure and ground state.", "In a wide-gap oxide of Ti, V, Nb, Ta, Mo or W, the gap in r²SCAN is typically 0 to 15% below the measured edge of absorption, by our tests."], "values": {"filled_shells": {"K 3p": {"electrons_per_atom": 6.0, "centre_eV": -10.93, "lower_mark_eV": -11.1, "upper_mark_eV": -10.7}, "Al 3p": {"electrons_per_atom": 0.6, "centre_eV": -3.44, "lower_mark_eV": -5.1, "upper_mark_eV": -1.3}, "W 5d": {"electrons_per_atom": 3.1, "centre_eV": -3.7, "lower_mark_eV": -5.2, "upper_mark_eV": -2.1}, "O 2p": {"electrons_per_atom": 4.9, "centre_eV": -2.09, "lower_mark_eV": -4.7, "upper_mark_eV": -0.4}}, "shares_within_0.3_eV_of_the_valence_band_top_percent": {"O 2p": 97, "W 5d": 1, "the rest": 2}, "shares_within_0.3_eV_of_the_conduction_band_bottom_percent": {"W 5d": 65, "O 2p": 29, "Al 3p": 1, "the rest": 5}, "shares_of_the_highest_filled_state_percent": {"O 2p": 98, "W 5d": 1, "the rest": 2}, "shares_of_the_lowest_empty_state_percent": {"W 5d": 65, "O 2p": 29, "Al 3p": 1, "the rest": 5}}, "structure": {"cell": {"a": 13.55, "b": 7.745, "c": 20.307, "beta": 99.69}, "sites": [["K", "2a", 0, 0, 0], ["K", "2b", 0, 0.3538, 0.5], ["K", "4c", 0.0421, 0.1989, 0.2966], ["K", "4c", 0.0891, 0.6232, 0.8012], ["K", "4c", 0.1642, 0.8647, 0.1785], ["K", "4c", 0.1893, 0.9383, 0.6722], ["Al", "2a", 0, 0.4675, 0], ["Al", "2b", 0, 0.837, 0.5], ["W", "4c", 0.0788, 0.7229, 0.3554], ["W", "4c", 0.1381, 0.0734, 0.8644], ["W", "4c", 0.1517, 0.3767, 0.1437], ["W", "4c", 0.2053, 0.4118, 0.6373], ["W", "4c", 0.2262, 0.6778, 0.9966], ["W", "4c", 0.2276, 0.0435, 0.4978], ["O", "4c", -0.001, 0.8652, 0.3043], ["O", "4c", 0.0176, 0.7168, 0.4304], ["O", "4c", 0.0325, 0.9428, 0.8652], ["O", "4c", 0.0458, 0.5252, 0.3177], ["O", "4c", 0.0569, 0.3435, 0.0677], ["O", "4c", 0.0951, 0.5407, 0.1824], ["O", "4c", 0.0956, 0.5992, 0.9758], ["O", "4c", 0.1036, 0.2687, 0.6296], ["O", "4c", 0.1089, 0.966, 0.5219], ["O", "4c", 0.1125, 0.2495, 0.8102], ["O", "4c", 0.1391, 0.1784, 0.9501], ["O", "4c", 0.1389, 0.1963, 0.1934], ["O", "4c", 0.1641, 0.5312, 0.5541], ["O", "4c", 0.1721, 0.9237, 0.4082], ["O", "4c", 0.1949, 0.5743, 0.6952], ["O", "4c", 0.199, 0.57, 0.4217], ["O", "4c", 0.1988, 0.7636, 0.3115], ["O", "4c", 0.2064, 0.9244, 0.8122], ["O", "4c", 0.1996, 0.2609, 0.4785], ["O", "4c", 0.2065, 0.8953, 0.0164], ["O", "4c", 0.2189, 0.5623, 0.0868], ["O", "4c", 0.2414, 0.1975, 0.0845]], "relaxed_in": "r²SCAN", "starting_structure": "a calculated one from the Materials Cloud three-dimensional crystals database, as copied in the data set Massive Atomic Diversity"}, "ground_state": {"method": "r²SCAN", "program": "our DFT code", "energy_above_hull_meV_per_atom": 11, "magnetic_order": "none"}, "notes_on_the_results": {"notes": ["The highest energy at which K 3p holds most of the states is −10.67 eV, and the next band begins 4.65 eV above that."]}, "run_times": {"this_property": ["Our DFT code, r²SCAN single point with density of states (68 atoms, 48 k-points, 243-point k-mesh for the density of states): 26 min on 16 vCPUs (Intel Xeon)."]}}